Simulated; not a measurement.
{"material": "amorphous Zr₂Al₂O₇", "defect": "interstitial Co", "method": "These results are calculated by density functional theory, in the hybrid HSE06 unless a key names another functional. The film is modelled by 6 periodic cells, with no surface, which were chosen from 8 for a low energy and a wide gap. First the learned potential PET-MAD-S 1.6 quenched them from the melt at about 60 K/ps, with springs to keep hot anions from pairing. r²SCAN then aged each by keeping whichever of over 100 local disturbances lowered it, and r²SCAN+rVV10 relaxed it to zero stress. Plain r²SCAN then relaxed its atoms once more. Each site is a random hollow of a cell. The film only relaxes about the defect, and isn't melted or annealed with it, so an impurity that was there during growth may be bonded otherwise. The search can move the defect by a bond or more, and to another place at each charge. Our plane-wave PAW DFT code relaxed each charge at fixed volume and spin, first in r²SCAN (500 eV) from distorted starts and from the neighbouring charges' structures, and then in HSE06 (450 eV) from the best of those, and at some sites also from the bond that two holes make in the cell with nothing added, at Γ. Spin–orbit coupling and zero-point motion are left out. Charged cells have Kumagai and Oba's correction, and vertical levels that of Gake et al., both in our own code, with the film's dielectric constants from perturbation theory in r²SCAN, at Γ in one to three of its cells. A carrier that is trapped away from the defect gets a point charge of its own, even in a neutral cell. Where such a neutral has one pair and no spin, the defect's point charge is shifted by the dipole of the ions' moves. With a distant carrier the correction is rough, and can be off by more than the error stated below.", "known_error": "In our tests, mostly on vacancies, H and main-group guests in oxides and nitrides, a site's thermodynamic level in HSE06 moved by 0.05 eV in VASP at the same structures (root mean square), by 0.2 in a cell four times as large, and by 0.2 with 60% more starts, which moved a mean of six sites by 0.1. Most hardly moved, and a few by 1 eV or more. Those starts moved HSE06's vertical levels by 0.4 eV, and formation energies in both HSE06 and r²SCAN by 0.2, apart from two sites in Si₃N₄. Where we compared them, HSE06's gaps of such cells lay from about 1.5 eV under measured ones (SiO₂ and AlN) to about 1 over (Nb₂O₅), so whether a level near an edge is in a real film's gap isn't settled.", "check_against_measurements": "In HSE06, eleven vertical levels in amorphous oxides were 0.9 eV from measured absorption, photoemission and detrapping energies (root mean square), which misses our bar of 0.6, though an absorption also has the attraction that these leave out. The error in a change was 1.2 eV, against 2.1 for predicting none. HSE06's thermodynamic levels in two silicate glasses failed against redox potentials in melts: under 80% of pairs were in order, and changes were worse than predicting none. A melt compensates each charge and these cells don't, and the errors follow the defect's charge, by about 1 eV for each unit.", "definitions": "A level is the Fermi level at which two relaxed charges are equal in energy, whatever barrier lies between them. A vertical level keeps the atoms of its first charge, and has no attraction between electron and hole. Each method's edges are its own highest filled and lowest empty levels of the same cell with nothing added. They can be tail states, and they and the film's own traps can lie on the miscoordinated atoms that a fast quench leaves. U is the level at which a charge gains an electron less that at which it loses one. It is given only at sites where every carrier is on or beside the defect, and the spin on the Co changes in both steps with no bond between anions made or broken, so its mean needn't be the difference of the mean levels. A carrier counts as spread if under about half of it lies in a sphere of 15 atoms' volume. So small a cell can't hold a shallow, hydrogen-like state. A state with no unpaired electron is spin-restricted. Each method has its own state of each charge, which is the lowest that it found before any correction, except that one with a spread carrier has to be 0.7 eV lower to count, and one with a carrier trapped elsewhere 0.5 eV. Charges that weren't tried can be lower, as the film itself can trap further carriers. A bond is any contact within 0.45 Å of the covalent radii's sum that no third atom bridges at over 80°. But two cations, or two anions, that have two N or O neighbours in common count as bonded only if they share a filled orbital near the gap. Formation energies have the Fermi level at the method's own valence edge, and exchange atoms with fcc Co. They leave out what the glass itself gained, where undoing the defect shows a gain. If the Co held all the change, its formal valence would be the charge. An atom's spin or share is that in its Voronoi cell. Where a state lists contacts between the film's cations, two that have an N or O neighbour in common appear only if they share a filled orbital near the gap. A real bond can be missing from that list.", "charges_tried": ["+4", "+3", "+2", "+1", "0"], "site": "3 of 6", "place_angstrom": [7.8, 10.83, 9.03], "the_host_cells_atoms_by_number_of_bonds_in_r2scan": {"Al": {"4": 6, "5": 11, "6": 3}, "O": {"2": 1, "3": 41, "4": 27, "5": 1}, "Zr": {"6": 5, "7": 9, "8": 6}}, "structure_before_relaxing_made_from_the_r2scan_host": {"lattice_angstrom": [[10.714, -0.112, -0.117], [-0.111, 10.955, 0.181], [-0.117, 0.184, 10.579]], "positions_angstrom": {"Al1": [8.22, 5.97, 4.53], "Al2": [-0.12, 9.54, 8.45], "Al3": [1.67, 11.92, 8.99], "Al4": [3.03, 5.37, 9.95], "Al5": [2.36, 6.04, 5.57], "Al6": [3.88, 1.42, 3.73], "Al7": [2.24, 8.37, 7.06], "Al8": [3.09, 9.42, 4.25], "Al9": [5.32, 5.04, 1.35], "Al10": [0.44, 10.5, 5.94], "Al11": [8.19, 6.18, 1.5], "Al12": [6.21, 10.92, 4.42], "Al13": [10.07, 7.25, 6.2], "Al14": [9.05, 4.87, 7.51], "Al15": [2.43, 8.72, 9.98], "Al16": [0.48, 9.7, 2.77], "Al17": [6.4, 0.67, 9.99], "Al18": [9.58, 0.92, 4.0], "Al19": [8.04, 8.99, 10.18], "Al20": [10.27, 1.46, 7.39], "O21": [3.46, 7.43, 6.14], "O22": [1.35, 4.75, 6.34], "O23": [5.18, 2.95, 7.46], "O24": [4.55, 4.38, 10.53], "O25": [7.58, 3.0, 1.59], "O26": [10.49, 10.19, 4.18], "O27": [0.03, 1.33, 9.42], "O28": [7.52, 8.66, 8.51], "O29": [3.18, 10.85, 3.2], "O30": [9.52, 5.05, 0.88], "O31": [9.71, 9.64, 9.77], "O32": [1.08, 7.31, 6.11], "O33": [3.54, 7.08, 9.63], "O34": [7.69, 10.77, 10.78], "O35": [8.66, 0.64, 7.5], "O36": [5.28, 4.23, 2.88], "O37": [8.04, 10.95, 4.48], "O38": [4.25, 8.09, 3.63], "O39": [9.62, 4.55, 9.16], "O40": [3.62, 9.01, 1.01], "O41": [9.45, 2.41, 0.06], "O42": [1.24, 5.3, 9.75], "O43": [9.86, 9.13, 6.68], "O44": [9.32, 5.28, 5.77], "O45": [4.66, 10.03, 5.07], "O46": [3.22, 2.28, 2.34], "O47": [9.79, 1.19, 2.27], "O48": [10.56, 1.17, 5.52], "O49": [6.85, 3.41, 5.56], "O50": [5.54, 9.14, 7.09], "O51": [0.85, 3.25, 1.36], "O52": [8.86, 7.26, 0.18], "O53": [2.43, 5.87, 3.78], "O54": [8.99, 2.66, 4.07], "O55": [9.31, 3.02, 7.04], "O56": [4.94, 0.8, 0.14], "O57": [1.74, 8.62, 3.27], "O58": [7.41, 7.53, 2.46], "O59": [2.77, 5.2, 1.28], "O60": [2.07, 10.51, 10.01], "O61": [8.18, 5.06, 3.06], "O62": [6.55, 6.13, 5.12], "O63": [6.73, 2.38, 9.48], "O64": [6.9, 5.35, 0.56], "O65": [1.14, 8.31, 8.6], "O66": [1.11, 2.54, 7.71], "O67": [3.78, 1.5, 5.49], "O68": [9.22, 7.45, 4.58], "O69": [6.28, -2.27, 10.36], "O70": [6.42, 0.61, 5.99], "O71": [7.17, 8.8, 5.33], "O72": [0.19, 4.42, 3.54], "O73": [3.35, 1.3, 7.99], "O74": [9.58, 9.36, 1.94], "O75": [1.88, 2.93, 4.71], "O76": [3.47, 9.21, 8.28], "O77": [1.38, 7.54, 0.54], "O78": [9.65, 6.64, 7.86], "O79": [4.77, 6.65, 1.66], "O80": [1.06, -0.05, 1.41], "O81": [2.39, 2.13, 10.19], "O82": [5.61, 6.62, 7.51], "O83": [6.43, 9.87, 2.97], "O84": [0.66, 10.96, 7.73], "O85": [7.36, 4.45, 8.02], "O86": [3.86, 4.81, 5.86], "O87": [3.2, 4.16, 8.53], "O88": [5.94, 11.2, 8.5], "O89": [2.13, 9.81, 5.86], "O90": [5.67, 1.46, 3.52], "Zr91": [3.04, 0.32, 0.98], "Zr92": [10.71, 3.5, 5.26], "Zr93": [9.77, 0.45, 11.0], "Zr94": [5.72, 4.83, 6.61], "Zr95": [4.5, 0.0, 6.83], "Zr96": [7.2, 2.18, 7.24], "Zr97": [2.76, 7.1, 2.16], "Zr98": [7.54, 9.91, 7.02], "Zr99": [5.23, 8.06, 8.8], "Zr100": [9.63, 3.32, 2.13], "Zr101": [2.14, 3.94, 2.8], "Zr102": [8.36, 9.04, 3.54], "Zr103": [10.45, 6.58, 9.86], "Zr104": [5.53, 8.5, 1.83], "Zr105": [5.37, 7.84, 5.46], "Zr106": [7.83, 4.01, 10.19], "Zr107": [4.36, 2.7, 9.4], "Zr108": [0.49, 3.38, 9.95], "Zr109": [6.79, 3.18, 3.46], "Zr110": [2.87, 3.12, 6.61], "Co111": [7.8, 10.83, 9.03]}}, "gap_in_hse06_ev": 5.06, "gap_in_r2scan_ev": 3.94, "levels": [{"charges": "+4/+3", "above_valence_edge_in_hse06_ev": 0.7, "below_conduction_edge_in_hse06_ev": 4.36, "above_valence_edge_in_r2scan_ev": -0.2, "notes_on_hse06": ["Here a carrier lies mainly on the film's atoms beyond the defect's first neighbours at charge +4, in a trap that the film has anyway or that the defect made."]}, {"charges": "+3/+2", "above_valence_edge_in_hse06_ev": 1.15, "below_conduction_edge_in_hse06_ev": 3.91, "above_valence_edge_in_r2scan_ev": 0.74}, {"charges": "+2/+1", "above_valence_edge_in_hse06_ev": 3.1, "below_conduction_edge_in_hse06_ev": 1.96, "above_valence_edge_in_r2scan_ev": 2.03}, {"charges": "+1/0", "above_valence_edge_in_hse06_ev": 3.87, "below_conduction_edge_in_hse06_ev": 1.19, "above_valence_edge_in_r2scan_ev": 2.92}], "vertical_levels": [{"from_charge": "+3", "to_charge": "+2", "above_valence_edge_in_hse06_ev": 2.38, "below_conduction_edge_in_hse06_ev": 2.68}, {"from_charge": "+2", "to_charge": "+3", "above_valence_edge_in_hse06_ev": -0.18, "below_conduction_edge_in_hse06_ev": 5.24, "notes_on_hse06": ["Here it lies within the valence band."]}, {"from_charge": "+2", "to_charge": "+1", "above_valence_edge_in_hse06_ev": 4.26, "below_conduction_edge_in_hse06_ev": 0.8}, {"from_charge": "+1", "to_charge": "+2", "above_valence_edge_in_hse06_ev": 1.75, "below_conduction_edge_in_hse06_ev": 3.31}, {"from_charge": "0", "to_charge": "+1", "above_valence_edge_in_hse06_ev": 2.68, "below_conduction_edge_in_hse06_ev": 2.39}], "u_by_charge_in_hse06_ev": {"+2": 1.95, "+1": 0.76}, "states_in_hse06": [{"charge": "+4", "unpaired_electrons": 3, "carriers": "some trapped elsewhere in the film", "lowest_of_the_charges_tried_at_fermi_levels": "below 0.70 eV", "formation_energy_in_r2scan_ev": -2.49, "correction_included_in_hse06_ev": 2.32, "bonds_of_the_added_Co": "O at 1.95, O at 2.03, O at 2.05, O at 2.08, O at 2.15 Å", "new_bonds_between_anions": ["O22–O75 at 1.45 Å"], "atoms_with_most_spin": [{"atom": "Co111", "spin": 2.68}], "trapped_pairs": [{"what": "two holes, in a new bond", "mainly_on": [{"atom": "O22", "from_the_added_atom_angstrom": 7.9, "bonds": "O at 1.45, Al at 1.87, Zr at 2.12 Å"}, {"atom": "O75", "from_the_added_atom_angstrom": 7.5, "bonds": "O at 1.45, Zr at 2.10, Zr at 2.26, Zr at 2.43 Å"}]}], "other_minima": [{"uncorrected_energy_over_this_in_hse06_ev": 0.89, "unpaired_electrons": 3, "carriers": "on or beside the defect"}, {"uncorrected_energy_over_this_in_hse06_ev": 1.24, "unpaired_electrons": 1, "carriers": "on or beside the defect"}, {"uncorrected_energy_over_this_in_hse06_ev": 1.26, "unpaired_electrons": 5, "carriers": "on or beside the defect"}], "unpaired_electrons_tried_in_either_method": [1, 3, 5], "starts": {"HSE06": 4, "r²SCAN": 43}, "largest_force_ev_per_angstrom": 0.037, "relaxed_positions_of_atoms_that_moved_over_0.15_angstrom": {"Al2": [-0.49, 9.56, 8.44], "Al3": [1.66, 11.67, 9.16], "Al5": [2.49, 6.1, 5.37], "Al8": [3.19, 9.29, 4.32], "Al15": [2.22, 8.6, 9.78], "Al17": [7.05, 1.66, 11.02], "Al19": [8.27, 9.12, 10.27], "O21": [3.4, 7.67, 5.75], "O22": [1.41, 4.61, 5.69], "O23": [5.02, 3.12, 7.53], "O24": [4.61, 4.44, 10.33], "O25": [7.36, 2.77, 1.67], "O27": [0.15, 1.54, 9.42], "O28": [8.38, 8.97, 8.46], "O29": [3.3, 10.79, 3.32], "O30": [9.45, 4.96, 0.78], "O31": [9.94, 9.87, 10.01], "O32": [1.15, 7.08, 6.2], "O33": [3.42, 7.11, 9.51], "O34": [7.64, 10.96, 10.91], "O37": [8.08, 10.85, 4.73], "O38": [4.41, 8.07, 3.48], "O39": [9.75, 4.49, 9.03], "O40": [4.37, 9.56, 0.95], "O41": [9.03, 2.25, 0.08], "O42": [1.27, 5.53, 9.69], "O43": [9.96, 9.13, 6.5], "O44": [9.27, 5.09, 5.66], "O45": [4.75, 9.93, 5.19], "O46": [3.08, 2.28, 2.6], "O49": [6.71, 3.35, 5.64], "O50": [5.78, 9.24, 7.4], "O51": [0.74, 3.24, 1.08], "O53": [2.41, 5.82, 3.62], "O54": [8.83, 2.58, 4.06], "O55": [9.09, 2.97, 7.03], "O56": [5.28, 1.17, 0.49], "O58": [7.56, 7.48, 2.48], "O60": [2.23, 10.33, 10.12], "O63": [6.73, 2.6, 9.47], "O65": [0.88, 8.32, 8.58], "O66": [0.86, 2.86, 7.43], "O69": [6.51, -2.25, 10.16], "O71": [7.27, 8.63, 5.38], "O72": [0.14, 4.09, 3.45], "O73": [3.09, 1.31, 7.95], "O75": [1.88, 3.44, 4.96], "O76": [3.4, 9.12, 8.12], "O77": [1.54, 7.6, 0.59], "O78": [9.6, 6.57, 7.71], "O79": [4.76, 6.73, 1.35], "O80": [1.19, 0.01, 1.47], "O81": [2.56, 1.92, 10.3], "O82": [5.49, 6.74, 7.41], "O83": [6.6, 9.84, 3.07], "O84": [0.51, 10.98, 7.81], "O85": [7.34, 4.67, 8.01], "O86": [3.78, 4.96, 6.07], "O87": [2.81, 3.94, 8.78], "O88": [5.39, 11.64, 8.65], "Zr91": [3.19, 0.25, 1.11], "Zr92": [10.37, 3.35, 5.25], "Zr93": [9.92, 0.56, 11.02], "Zr96": [7.06, 2.12, 7.32], "Zr98": [7.69, 9.94, 6.88], "Zr99": [5.11, 7.98, 8.86], "Zr100": [9.51, 3.24, 2.03], "Zr101": [2.02, 3.93, 2.59], "Zr102": [8.51, 9.02, 3.59], "Zr103": [10.42, 6.58, 9.68], "Zr104": [5.73, 8.42, 1.93], "Zr105": [5.48, 7.85, 5.57], "Zr106": [7.9, 4.2, 10.0], "Zr107": [4.45, 2.52, 9.47], "Zr108": [0.9, 3.51, 9.65], "Zr109": [6.68, 3.28, 3.54], "Zr110": [2.88, 3.1, 6.78], "Co111": [5.63, 10.58, 10.26]}}, {"charge": "+3", "unpaired_electrons": 4, "carriers": "on or beside the defect", "lowest_of_the_charges_tried_at_fermi_levels": "above 0.70 eV and below 1.15 eV", "formation_energy_in_r2scan_ev": -2.69, "correction_included_in_hse06_ev": 1.35, "bonds_of_the_added_Co": "O at 1.76, O at 1.92, O at 1.97, O at 2.01, O at 2.04 Å", "atoms_with_most_spin": [{"atom": "Co111", "spin": 3.08}, {"atom": "O88", "spin": 0.32, "from_the_added_atom_angstrom": 1.8, "bonds": "Co at 1.76, Zr at 2.10, Zr at 2.49, Zr at 2.78 Å"}, {"atom": "O40", "spin": 0.17, "from_the_added_atom_angstrom": 1.9, "bonds": "Co at 1.92, Zr at 2.05, Zr at 2.17 Å"}, {"atom": "O56", "spin": 0.15, "from_the_added_atom_angstrom": 2.0, "bonds": "Al at 1.90, Co at 1.97, Zr at 2.17, Zr at 2.43 Å"}], "other_minima": [{"uncorrected_energy_over_this_in_hse06_ev": 2.95, "unpaired_electrons": 4, "carriers": "some trapped elsewhere in the film"}], "unpaired_electrons_tried_in_either_method": [0, 2, 4], "starts": {"HSE06": 2, "r²SCAN": 32}, "largest_force_ev_per_angstrom": 0.035, "relaxed_positions_of_atoms_that_moved_over_0.15_angstrom": {"Al2": [-0.54, 9.54, 8.45], "Al3": [1.68, 11.64, 9.13], "Al5": [2.37, 5.98, 5.44], "Al6": [3.71, 1.59, 3.85], "Al7": [2.21, 8.35, 6.87], "Al15": [2.15, 8.58, 9.8], "Al17": [7.09, 1.73, 11.01], "Al19": [8.24, 9.11, 10.28], "O21": [3.41, 7.53, 5.79], "O22": [1.36, 4.62, 6.0], "O23": [5.06, 3.05, 7.5], "O24": [4.65, 4.45, 10.28], "O25": [7.37, 2.85, 1.63], "O27": [0.14, 1.52, 9.41], "O28": [8.33, 8.97, 8.47], "O29": [3.18, 10.91, 3.39], "O30": [9.44, 4.96, 0.77], "O31": [9.87, 9.91, 10.01], "O33": [3.38, 7.11, 9.53], "O34": [7.55, 10.97, 10.93], "O36": [5.3, 4.37, 2.8], "O37": [8.02, 10.9, 4.74], "O38": [4.33, 8.1, 3.46], "O39": [9.76, 4.48, 9.03], "O40": [4.47, 9.71, 0.98], "O41": [9.01, 2.24, 0.08], "O42": [1.27, 5.49, 9.75], "O43": [9.9, 9.14, 6.51], "O44": [9.29, 5.1, 5.65], "O45": [4.73, 9.87, 5.19], "O46": [3.3, 2.2, 2.17], "O50": [5.75, 9.16, 7.37], "O51": [0.76, 3.19, 1.08], "O53": [2.36, 5.76, 3.65], "O54": [8.83, 2.64, 4.05], "O55": [9.15, 2.97, 7.03], "O56": [5.34, 1.21, 0.46], "O59": [2.92, 5.1, 1.21], "O60": [2.23, 10.32, 10.14], "O63": [6.75, 2.57, 9.4], "O65": [0.78, 8.28, 8.67], "O66": [0.94, 2.7, 7.41], "O67": [3.84, 1.37, 5.63], "O69": [6.47, -2.21, 10.18], "O70": [6.36, 0.56, 6.2], "O71": [7.24, 8.64, 5.37], "O72": [0.26, 3.97, 3.49], "O73": [3.13, 1.28, 7.94], "O75": [2.49, 2.87, 4.45], "O76": [3.34, 9.07, 8.11], "O77": [1.54, 7.56, 0.64], "O78": [9.57, 6.57, 7.72], "O79": [4.74, 6.77, 1.34], "O81": [2.54, 1.92, 10.22], "O82": [5.48, 6.68, 7.47], "O83": [6.55, 9.88, 3.09], "O84": [0.52, 10.92, 7.81], "O85": [7.36, 4.63, 8.0], "O86": [3.81, 4.89, 6.01], "O87": [2.84, 3.95, 8.74], "O88": [5.35, 11.39, 8.79], "O90": [5.6, 1.53, 3.67], "Zr91": [3.17, 0.36, 1.17], "Zr92": [10.55, 3.43, 5.31], "Zr93": [9.93, 0.58, 11.02], "Zr95": [4.38, -0.07, 6.89], "Zr98": [7.66, 9.93, 6.87], "Zr99": [5.07, 7.97, 8.87], "Zr101": [2.13, 3.8, 2.59], "Zr103": [10.4, 6.54, 9.68], "Zr104": [5.72, 8.42, 1.97], "Zr105": [5.44, 7.83, 5.61], "Zr106": [7.9, 4.21, 10.01], "Zr108": [0.96, 3.47, 9.61], "Co111": [5.64, 10.66, 10.37]}}, {"charge": "+2", "unpaired_electrons": 3, "carriers": "on or beside the defect", "lowest_of_the_charges_tried_at_fermi_levels": "above 1.15 eV and below 3.10 eV", "formation_energy_in_r2scan_ev": -1.95, "correction_included_in_hse06_ev": 0.72, "bonds_of_the_added_Co": "O at 1.94, O at 2.03, O at 2.04, O at 2.05, O at 2.16 Å", "atoms_with_most_spin": [{"atom": "Co111", "spin": 2.67}], "other_minima": [{"uncorrected_energy_over_this_in_hse06_ev": 0.26, "unpaired_electrons": 3}], "unpaired_electrons_tried_in_either_method": [1, 3], "starts": {"HSE06": 3, "r²SCAN": 25}, "largest_force_ev_per_angstrom": 0.03, "relaxed_positions_of_atoms_that_moved_over_0.15_angstrom": {"Al2": [-0.52, 9.54, 8.46], "Al3": [1.66, 11.66, 9.13], "Al6": [3.71, 1.59, 3.87], "Al7": [2.19, 8.37, 6.91], "Al15": [2.19, 8.6, 9.81], "Al17": [7.04, 1.68, 11.0], "Al19": [8.25, 9.13, 10.29], "O21": [3.4, 7.55, 5.84], "O22": [1.36, 4.64, 6.01], "O23": [5.04, 3.12, 7.51], "O24": [4.64, 4.45, 10.3], "O25": [7.37, 2.77, 1.66], "O27": [0.13, 1.53, 9.41], "O28": [8.35, 8.98, 8.48], "O29": [3.17, 10.92, 3.41], "O31": [9.91, 9.89, 10.02], "O33": [3.41, 7.1, 9.54], "O34": [7.63, 10.97, 10.92], "O37": [8.05, 10.88, 4.71], "O38": [4.36, 8.09, 3.5], "O39": [9.77, 4.5, 9.03], "O40": [4.39, 9.65, 1.03], "O41": [9.04, 2.27, 0.09], "O42": [1.27, 5.5, 9.76], "O43": [9.9, 9.14, 6.51], "O44": [9.28, 5.1, 5.66], "O45": [4.73, 9.88, 5.2], "O46": [3.3, 2.21, 2.19], "O50": [5.77, 9.21, 7.41], "O51": [0.77, 3.22, 1.09], "O53": [2.36, 5.78, 3.66], "O54": [8.84, 2.63, 4.05], "O55": [9.13, 2.97, 7.05], "O56": [5.29, 1.2, 0.43], "O59": [2.9, 5.12, 1.23], "O60": [2.23, 10.34, 10.12], "O63": [6.76, 2.61, 9.45], "O65": [0.83, 8.3, 8.64], "O66": [0.93, 2.71, 7.4], "O67": [3.88, 1.4, 5.65], "O69": [6.48, -2.24, 10.17], "O70": [6.4, 0.54, 6.13], "O71": [7.25, 8.64, 5.38], "O72": [0.26, 3.97, 3.51], "O73": [3.12, 1.29, 7.94], "O75": [2.48, 2.86, 4.47], "O76": [3.37, 9.08, 8.14], "O77": [1.56, 7.58, 0.64], "O78": [9.58, 6.57, 7.72], "O79": [4.76, 6.75, 1.38], "O81": [2.52, 1.93, 10.23], "O82": [5.51, 6.71, 7.44], "O83": [6.56, 9.87, 3.09], "O84": [0.51, 10.94, 7.81], "O85": [7.36, 4.67, 8.02], "O86": [3.82, 4.91, 6.0], "O87": [2.82, 3.96, 8.75], "O88": [5.44, 11.65, 8.65], "O90": [5.6, 1.51, 3.66], "Zr91": [3.19, 0.36, 1.16], "Zr92": [10.55, 3.42, 5.33], "Zr93": [9.92, 0.58, 11.02], "Zr96": [7.08, 2.12, 7.32], "Zr98": [7.67, 9.93, 6.87], "Zr99": [5.1, 7.96, 8.87], "Zr101": [2.13, 3.81, 2.61], "Zr103": [10.41, 6.55, 9.69], "Zr104": [5.71, 8.45, 1.95], "Zr106": [7.92, 4.2, 10.01], "Zr107": [4.42, 2.53, 9.4], "Zr108": [0.96, 3.48, 9.63], "Co111": [5.61, 10.59, 10.27]}}, {"charge": "+1", "unpaired_electrons": 2, "carriers": "on or beside the defect", "lowest_of_the_charges_tried_at_fermi_levels": "above 3.10 eV and below 3.87 eV", "formation_energy_in_r2scan_ev": 0.07, "correction_included_in_hse06_ev": 0.26, "bonds_of_the_added_Co": "O at 2.02, O at 2.06, O at 2.06, O at 2.14 Å", "atoms_with_most_spin": [{"atom": "Co111", "spin": 2.1}, {"atom": "Zr99", "spin": -0.14, "from_the_added_atom_angstrom": 2.7, "bonds": "O at 2.00, O at 2.02, O at 2.06, O at 2.10, O at 2.22 Å"}], "unpaired_electrons_tried_in_either_method": [0, 2, 4], "starts": {"HSE06": 2, "r²SCAN": 27}, "largest_force_ev_per_angstrom": 0.038, "relaxed_positions_of_atoms_that_moved_over_0.15_angstrom": {"Al2": [-0.55, 9.55, 8.46], "Al3": [1.64, 11.66, 9.11], "Al5": [2.37, 6.0, 5.42], "Al6": [3.72, 1.6, 3.87], "Al7": [2.22, 8.38, 6.81], "Al9": [5.24, 5.05, 1.19], "Al15": [2.16, 8.59, 9.79], "Al17": [6.83, 1.54, 11.03], "Al19": [8.21, 9.18, 10.29], "O21": [3.39, 7.56, 5.75], "O22": [1.35, 4.66, 5.98], "O23": [5.01, 3.14, 7.52], "O24": [4.63, 4.44, 10.24], "O25": [7.39, 2.65, 1.61], "O27": [0.12, 1.53, 9.35], "O28": [8.31, 9.0, 8.48], "O29": [3.14, 10.94, 3.41], "O31": [9.88, 9.93, 10.01], "O33": [3.39, 7.11, 9.53], "O34": [7.69, 11.01, 10.96], "O36": [5.33, 4.3, 2.76], "O37": [8.04, 10.88, 4.69], "O38": [4.39, 8.1, 3.49], "O39": [9.74, 4.54, 9.01], "O40": [4.19, 9.55, 1.15], "O41": [9.28, 2.41, 0.08], "O42": [1.23, 5.52, 9.82], "O43": [9.88, 9.13, 6.5], "O44": [9.24, 5.07, 5.64], "O45": [4.73, 9.89, 5.17], "O46": [3.29, 2.22, 2.19], "O49": [6.69, 3.34, 5.62], "O50": [5.76, 9.19, 7.34], "O51": [0.85, 3.3, 1.13], "O53": [2.38, 5.81, 3.63], "O54": [8.83, 2.63, 4.03], "O55": [9.11, 2.96, 7.05], "O56": [5.15, 1.14, 0.41], "O59": [3.01, 5.13, 1.22], "O60": [2.24, 10.34, 10.07], "O63": [6.78, 2.53, 9.5], "O65": [0.72, 8.27, 8.71], "O66": [0.9, 2.7, 7.29], "O67": [3.87, 1.4, 5.65], "O69": [6.47, -2.24, 10.21], "O71": [7.25, 8.64, 5.34], "O72": [0.3, 3.96, 3.52], "O73": [3.09, 1.31, 7.94], "O75": [2.54, 2.9, 4.47], "O76": [3.29, 9.06, 8.07], "O77": [1.59, 7.62, 0.67], "O78": [9.51, 6.57, 7.68], "O79": [4.82, 6.77, 1.36], "O81": [2.46, 1.93, 10.23], "O82": [5.49, 6.73, 7.41], "O83": [6.57, 9.9, 3.05], "O84": [0.5, 10.91, 7.79], "O85": [7.32, 4.6, 8.02], "O86": [3.8, 4.93, 6.01], "O87": [2.74, 3.96, 8.75], "O88": [5.43, 11.67, 8.6], "Zr91": [3.14, 0.36, 1.17], "Zr92": [10.53, 3.42, 5.35], "Zr93": [9.88, 0.62, 11.0], "Zr96": [7.04, 2.11, 7.32], "Zr98": [7.65, 9.92, 6.85], "Zr99": [5.08, 8.02, 8.89], "Zr101": [2.18, 3.85, 2.63], "Zr103": [10.35, 6.55, 9.67], "Zr104": [5.72, 8.5, 1.89], "Zr106": [7.91, 4.14, 10.04], "Zr107": [4.35, 2.53, 9.38], "Zr108": [0.88, 3.49, 9.71], "Co111": [5.22, 10.42, 10.17]}}, {"charge": "0", "unpaired_electrons": 1, "carriers": "on or beside the defect", "lowest_of_the_charges_tried_at_fermi_levels": "above 3.87 eV", "formation_energy_in_r2scan_ev": 2.99, "bonds_of_the_added_Co": "O at 2.05, O at 2.07, O at 2.16, O at 2.28, Zr at 2.66 Å", "atoms_with_most_spin": [{"atom": "Co111", "spin": 1.66}, {"atom": "Zr99", "spin": -0.41, "from_the_added_atom_angstrom": 2.7, "bonds": "O at 2.04, O at 2.09, O at 2.09, O at 2.12, O at 2.41, Co at 2.66 Å"}], "other_minima": [{"uncorrected_energy_over_this_in_hse06_ev": 0.36, "unpaired_electrons": 1}], "unpaired_electrons_tried_in_either_method": [1, 3], "starts": {"HSE06": 3, "r²SCAN": 22}, "largest_force_ev_per_angstrom": 0.013, "relaxed_positions_of_atoms_that_moved_over_0.15_angstrom": {"Al2": [-0.54, 9.54, 8.46], "Al3": [1.64, 11.67, 9.12], "Al5": [2.37, 6.0, 5.38], "Al6": [3.74, 1.59, 3.9], "Al7": [2.19, 8.37, 6.73], "Al9": [5.22, 5.06, 1.16], "Al15": [2.23, 8.57, 9.69], "Al17": [6.8, 1.47, 11.01], "Al19": [8.27, 9.19, 10.34], "O21": [3.36, 7.57, 5.65], "O22": [1.35, 4.66, 5.96], "O23": [5.01, 3.15, 7.54], "O24": [4.65, 4.39, 10.22], "O25": [7.43, 2.62, 1.56], "O27": [0.14, 1.53, 9.32], "O28": [8.35, 9.0, 8.52], "O29": [3.15, 10.93, 3.45], "O31": [9.94, 9.94, 10.02], "O33": [3.42, 7.05, 9.5], "O34": [7.78, 11.04, 10.99], "O36": [5.35, 4.3, 2.74], "O37": [8.04, 10.88, 4.69], "O38": [4.43, 8.09, 3.48], "O39": [9.73, 4.56, 9.02], "O40": [4.05, 9.46, 1.25], "O42": [1.24, 5.5, 9.85], "O43": [9.87, 9.13, 6.5], "O44": [9.23, 5.08, 5.65], "O45": [4.73, 9.87, 5.2], "O46": [3.31, 2.21, 2.22], "O49": [6.68, 3.34, 5.61], "O50": [5.79, 9.19, 7.41], "O51": [0.91, 3.33, 1.2], "O53": [2.41, 5.83, 3.59], "O54": [8.83, 2.63, 4.03], "O55": [9.1, 2.97, 7.06], "O56": [5.15, 1.08, 0.44], "O59": [3.09, 5.14, 1.21], "O60": [2.32, 10.34, 10.03], "O63": [6.85, 2.49, 9.5], "O65": [0.71, 8.25, 8.72], "O66": [0.89, 2.68, 7.21], "O67": [3.85, 1.37, 5.68], "O69": [6.6, -2.24, 10.3], "O70": [6.39, 0.53, 6.13], "O71": [7.24, 8.65, 5.35], "O72": [0.33, 3.94, 3.55], "O73": [3.07, 1.33, 7.94], "O75": [2.62, 2.94, 4.47], "O76": [3.21, 9.02, 7.99], "O77": [1.64, 7.63, 0.61], "O78": [9.49, 6.57, 7.68], "O79": [4.87, 6.8, 1.29], "O81": [2.44, 1.92, 10.26], "O82": [5.42, 6.75, 7.38], "O83": [6.58, 9.93, 3.04], "O84": [0.5, 10.91, 7.77], "O85": [7.31, 4.61, 8.05], "O86": [3.79, 4.94, 6.01], "O87": [2.71, 3.92, 8.77], "O88": [5.38, 11.7, 8.62], "O89": [2.01, 9.84, 5.74], "O90": [5.61, 1.5, 3.66], "Zr91": [3.14, 0.35, 1.21], "Zr92": [10.53, 3.43, 5.37], "Zr93": [9.9, 0.63, 11.0], "Zr95": [4.4, -0.09, 6.97], "Zr96": [7.01, 2.11, 7.32], "Zr97": [2.92, 7.14, 2.09], "Zr98": [7.65, 9.91, 6.89], "Zr99": [5.15, 8.03, 9.03], "Zr101": [2.25, 3.88, 2.67], "Zr103": [10.38, 6.58, 9.67], "Zr104": [5.73, 8.55, 1.85], "Zr105": [5.43, 7.84, 5.61], "Zr106": [7.92, 4.12, 10.07], "Zr107": [4.33, 2.47, 9.39], "Zr108": [0.81, 3.49, 9.8], "Co111": [4.6, 10.44, 10.03]}}]}